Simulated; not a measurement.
{"subject": "Diffusion of Nb in place of Si, with one Si vacancy, along the coincidence interface of tetragonal MoSi2(110) with Ti-terminated TiN(111)", "series": ["Vacancies, alone or with a guest, diffusing along the coincidence interface of tetragonal MoSi2(110) with Ti-terminated TiN(111), in which the moving element changes", "Diffusion of Nb in place of Si, with one Si vacancy, along interfaces of MoSi2 (C11b), in which the liner or cap changes"], "method": "Plane-wave PAW r²SCAN, at a cutoff of 510 eV, with no spin–orbit coupling, zero-point energy, tunnelling or entropy. The periodic cell has 135 sites and one defect, 9.0 Å from its images. Its size is fixed, as are the atoms at its second interface, 13.6 Å away through the MoSi2 and 9.6 Å on the other side. The perfect crystal's cell has 81 sites, and meshes that are about as dense. The perfect crystal's lowest form was also relaxed in r²SCAN in a cell of 432 sites. That changes its lowest energy by -0.36 eV in r²SCAN, -0.30 eV in PBEsol and -0.31 eV in RPBE, and the segregation energies count from there. The perfect crystal's barriers are still the smaller cell's. A learned potential proposed the defect's forms and the hops between them, some of several atoms at once, from 4.5 Å into the MoSi2, where heights are negative, to 1.0 Å beyond the interface. The guest wasn't tried on the sites of the TiN or inside that, where it may lie lower. An optimiser of ours then relaxed on r²SCAN's forces the forms that might be lowest, and the forms and saddles of the lowest routes, aiming at 0.03 eV/Å, on 6 k-points and with a Gaussian smearing of 0.25 eV. Those runs had no spin. It passed by those of the host's hops that the potential, corrected by the case's DFT results, put about 0.3 eV or more under their route's top. Hops in which atoms pass from site to site in a ring round the cell, or that take an antisite about half its width from the rest of the defect, were left out. Each relaxed hop was traced from end to end, in steps that move no atom by more than about 1 Å, so a short one may have no points but its ends and its top. No frequencies were calculated. Each energy is a single point on 35 k-points, with a search for lower electronic states, extrapolated from a smearing of 0.15 eV. There the program solves a few k-points and interpolates to the rest, and the search's trials take a coarser mesh. The other methods are such single points on r²SCAN's deciding structures, on 35 k-points, scaled to their own volume of MoSi2: PBEsol (480 eV, lengths × 0.9978) and RPBE (480 eV, lengths × 1.0101). Lengths, charges and moments are r²SCAN's. A route is a chain of hops that carries Nb on without end, at least partly along the named direction, and its migration barrier is its highest point over that defect's lowest form. A guest and its vacancy or extra atom travel together, within about half the cell's width, so routes on which they part are left out. Of the host's atoms only Si was sent from site to site, so forms and routes with antisites weren't sought, though any that turned up count. They could raise or lower the barrier. Each migration barrier counts from the lowest state in its own cell, so where the interface binds the mover it can have a higher one than the crystal and still carry more.", "known_errors": "In random cases without a gap, a second search, twice as hard and on another potential, changed the easiest direction's value by 0.03 eV on average (2% of the mean value), and by over 0.1 eV in 4 of 32, and the other direction's by 0.02 eV on average (1% of the mean value), and by over 0.1 eV in 3 of 32. In tests, mostly of metals' grain boundaries, a new search in a cell of about twice the area changed the easiest direction's value by 0.15 eV on average (8% of the mean value), and by over 0.1 eV in 7 of 12, and the other direction's by 0.13 eV on average (6% of the mean value), and by over 0.1 eV in 3 of 11. One ordered boundary or interface at 0 K isn't a real one, which is more disordered and has many routes. In MoSi2 and WSi2 a defect's energy can converge slowly with the cell's size. So a weak binding's sign may differ at a lower coverage. ", "lab_check": "This sort missed its lab check, of activation energies along wires' interfaces. Differences between liners or caps were off by 0.39 eV, or 128% of their measured size. Real liners and caps are often amorphous, and ours are crystals.", "clean_interface": {"method": "r²SCAN", "surface_cells_of_wire_and_partner": [4, 9], "angle_between_their_shortest_lattice_vectors_deg": 0.1, "wire_strain_percent": 0, "partner_principal_strains_percent": [0.9, 0.6], "wire_thickness_A": 13.6, "partner_thickness_A": 9.6, "wire_atoms_in_a_full_layer": 12, "wire_atoms_added_at_the_interface": 0, "wires_outer_layers": [{"atoms": 12, "spacing_from_the_partners_first_layer_A": 2.34}], "pairs_across_the_interface": {"Mo-N": {"shortest_A": 3.6}, "Mo-Ti": {"shortest_A": 2.52, "within_3.77_A": {"pairs_per_nm2": 24.0, "mean_A": 3.26}}, "Si-N": {"shortest_A": 3.49}, "Si-Ti": {"shortest_A": 2.47, "within_3.25_A": {"pairs_per_nm2": 19.8, "mean_A": 2.66}}}, "work_of_separation_J_m2": 4.33, "work_of_parting_one_layer_within_the_wire_J_m2": 3.93, "found_by": "learned potentials' searches over translations and the number of the wire's formula units, with the lowest forms relaxed in r²SCAN. The orientation and termination were chosen, and the interface was kept sharp."}, "in_the_perfect_crystal": [{"defect": "Nb in place of Si, with one Si vacancy", "searched": {"PET-MAD": {"starts": 42, "forms": 11, "paths": 23}, "r²SCAN": {"forms": 2, "paths": 2}}, "forms": [{"form": "A", "Nb": {"neighbours_A": {"Mo": [2.5, 2.56, 2.84, 2.84], "Si": [2.63, 2.63, 2.74, 2.74, 2.89, 3.03]}, "next_atom_beyond_those_A": 3.29, "Voronoi_volume_A3": 16.5, "from_the_nearest_Si_site_A": 0.7, "Bader_charge_e": 1.02}, "emptiest_Si_site_before_it_was_emptied": {"neighbours_A": {"Si": [2.58, 2.63, 2.63, 2.63, 2.63, 3.2, 3.2, 3.2, 3.2], "Mo": [2.6, 2.6, 2.6, 2.6, 2.62]}, "next_atom_beyond_those_A": 4.11, "Voronoi_volume_A3": 13.4}, "nearest_atom_to_that_site_now_A": 1.93, "Nb_to_that_A": 1.93, "over_the_lowest_form_eV": {"r²SCAN": 0.0}}, {"form": "B", "Nb": {"neighbours_A": {"Mo": [2.63, 2.65, 2.65, 2.7, 2.7], "Si": [2.65, 2.65, 2.66, 2.71, 2.71, 3.18, 3.18, 3.31]}, "next_atom_beyond_those_A": 4.05, "Voronoi_volume_A3": 14.4, "from_the_nearest_Si_site_A": 0.08, "Bader_charge_e": 0.92}, "emptiest_Si_site_before_it_was_emptied": {"neighbours_A": {"Si": [2.58, 2.63, 2.63, 2.63, 2.63, 3.2, 3.2, 3.2, 3.2], "Mo": [2.6, 2.6, 2.6, 2.6, 2.62]}, "next_atom_beyond_those_A": 4.11, "Voronoi_volume_A3": 13.4}, "nearest_atom_to_that_site_now_A": 2.48, "Nb_to_that_A": 3.14, "over_the_lowest_form_eV": {"r²SCAN": 1.13}}], "main_hops": [{"hop": 1, "between_forms": ["A", "A"], "atoms_that_move_A": [["Nb", 1.24]], "Nb_at_the_top": {"neighbours_A": {"Mo": [2.48, 2.48], "Si": [2.64, 2.64, 2.64, 2.64]}, "next_atom_beyond_those_A": 3.19, "Voronoi_volume_A3": 17.0, "Bader_charge_e": 1.03}, "top_over_its_two_ends_eV": {"r²SCAN": [0.35, 0.35]}, "top_over_the_lowest_form_eV": {"r²SCAN": 0.35}}, {"hop": 2, "between_forms": ["A", "B"], "atoms_that_move_A": [["Si", 2.46]], "Si_at_the_top": {"neighbours_A": {"Mo": [2.38, 2.49, 2.69], "Si": [2.39, 2.5, 2.95], "Nb": [2.7]}, "next_atom_beyond_those_A": 3.04, "Voronoi_volume_A3": 16.2, "Bader_charge_e": -0.08}, "top_over_its_two_ends_eV": {"r²SCAN": [1.38, 0.25]}, "top_over_the_lowest_form_eV": {"r²SCAN": 1.38}}], "lowest_route_in_any_direction": {"hops_in_a_repeat": 10, "repeat_A": 4.53, "highest_hop": 2, "migration_barrier_eV": {"r²SCAN": 1.38, "PBEsol": 1.38, "RPBE": 1.29}}}], "at_the_interface": [{"defect": "Nb in place of Si, with one Si vacancy", "searched": {"PET-MAD": {"starts": 178, "forms": 136, "paths": 262}, "r²SCAN": {"forms": 14, "paths": 8, "further_tops_looked_at": 15}}, "forms": [{"form": "A", "Nb": {"height_A": -2.74, "neighbours_A": {"Mo": [2.53, 2.56, 2.84, 2.84], "Si": [2.63, 2.63, 2.67, 2.67, 2.91, 3.05]}, "next_atom_beyond_those_A": 3.33, "Voronoi_volume_A3": 16.0, "from_the_nearest_Si_site_A": 0.82, "Bader_charge_e": 0.99}, "emptiest_Si_site_before_it_was_emptied": {"height_A": -1.41, "neighbours_A": {"Mo": [2.44, 2.6, 2.64, 2.64], "Si": [2.45, 2.56, 2.56, 2.57, 3.03, 3.03], "Ti": [2.47]}, "next_atom_beyond_those_A": 3.97, "Voronoi_volume_A3": 12.9}, "nearest_atom_to_that_site_now_A": 1.64, "Nb_to_that_A": 1.64, "over_the_lowest_form_eV": {"r²SCAN": 0.0}}, {"form": "B", "Nb": {"height_A": -1.26, "neighbours_A": {"Si": [2.59, 2.73, 2.76, 2.9, 3.26], "Mo": [2.59, 2.6, 2.67, 2.87], "Ti": [2.88, 2.89, 3.27]}, "next_atom_beyond_those_A": 3.78, "Voronoi_volume_A3": 16.3, "from_the_nearest_Si_site_A": 0.26, "Bader_charge_e": 0.49}, "emptiest_Si_site_before_it_was_emptied": {"height_A": -1.41, "neighbours_A": {"Mo": [2.44, 2.6, 2.64, 2.64], "Si": [2.45, 2.56, 2.56, 2.57, 3.03, 3.03], "Ti": [2.47]}, "next_atom_beyond_those_A": 3.97, "Voronoi_volume_A3": 12.9}, "nearest_atom_to_that_site_now_A": 2.29, "Nb_to_that_A": 2.37, "over_the_lowest_form_eV": {"r²SCAN": 0.49}}, {"form": "C", "Nb": {"height_A": -1.22, "neighbours_A": {"Mo": [2.59, 2.65, 2.66, 2.74], "Si": [2.61, 2.71, 2.71, 2.72], "Ti": [2.89, 2.89]}, "next_atom_beyond_those_A": 3.21, "Voronoi_volume_A3": 15.2, "from_the_nearest_Si_site_A": 0.22, "Bader_charge_e": 0.59}, "emptiest_Si_site_before_it_was_emptied": {"height_A": -3.48, "neighbours_A": {"Si": [2.45, 2.55, 2.59, 2.63, 2.63], "Mo": [2.56, 2.6, 2.6, 2.6, 2.65]}, "next_atom_beyond_those_A": 3.16, "Voronoi_volume_A3": 13.0}, "nearest_atom_to_that_site_now_A": 1.98, "Nb_to_that_A": 5.2, "over_the_lowest_form_eV": {"r²SCAN": 1.31}}, {"form": "D", "Nb": {"height_A": -1.21, "neighbours_A": {"Mo": [2.52, 2.64, 2.64, 2.67], "Ti": [2.56], "Si": [2.64, 2.66, 2.66, 2.69, 3.14, 3.15]}, "next_atom_beyond_those_A": 3.78, "Voronoi_volume_A3": 14.5, "from_the_nearest_Si_site_A": 0.2, "Bader_charge_e": 0.62, "moment_muB": 0.11}, "emptiest_Si_site_before_it_was_emptied": {"height_A": -1.39, "neighbours_A": {"Mo": [2.46, 2.58, 2.62, 2.62], "Si": [2.46, 2.59, 2.59, 2.6, 3.04, 3.04], "Ti": [2.47]}, "next_atom_beyond_those_A": 3.96, "Voronoi_volume_A3": 13.1}, "nearest_atom_to_that_site_now_A": 2.35, "Nb_to_that_A": 5.12, "over_the_lowest_form_eV": {"r²SCAN": 1.34}}, {"form": "E", "Nb": {"height_A": -1.23, "neighbours_A": {"Si": [2.6, 2.65, 2.7, 2.7, 3.17], "Mo": [2.61, 2.62, 2.7, 2.74], "Ti": [2.9, 2.91]}, "next_atom_beyond_those_A": 3.49, "Voronoi_volume_A3": 15.4, "from_the_nearest_Si_site_A": 0.24, "Bader_charge_e": 0.56}, "emptiest_Si_site_before_it_was_emptied": {"height_A": -3.41, "neighbours_A": {"Mo": [2.56, 2.6, 2.61, 2.62, 2.62], "Si": [2.6, 2.62, 2.63, 2.63, 2.69, 3.03, 3.22, 3.22, 3.24]}, "next_atom_beyond_those_A": 4.01, "Voronoi_volume_A3": 13.4}, "nearest_atom_to_that_site_now_A": 2.47, "Nb_to_that_A": 3.12, "over_the_lowest_form_eV": {"r²SCAN": 1.41}}], "main_hops": [{"hop": 1, "between_forms": ["B", "D"], "atoms_that_move_A": [["Si", 2.55], ["Si", 2.45], ["Nb", 2.34]], "Nb_at_the_top": {"height_A": -1.25, "neighbours_A": {"Mo": [2.51, 2.55, 2.68, 2.81], "Ti": [2.59], "Si": [2.61, 2.66, 2.76, 2.8, 2.9]}, "next_atom_beyond_those_A": 3.36, "Voronoi_volume_A3": 14.8, "Bader_charge_e": 0.59, "moment_muB": 0.22}, "top_over_its_two_ends_eV": {"r²SCAN": [1.6, 0.75]}, "top_over_the_lowest_form_eV": {"r²SCAN": 2.09}}, {"hop": 2, "between_forms": ["one that isn't listed", "one that isn't listed"], "atoms_that_move_A": [["Si", 2.65]], "Si_at_the_top": {"height_A": -2.05, "neighbours_A": {"Mo": [2.43, 2.46, 2.76], "Si": [2.43, 2.46, 2.95], "Nb": [2.71]}, "next_atom_beyond_those_A": 3.14, "Voronoi_volume_A3": 16.7, "Bader_charge_e": -0.15}, "top_over_the_lowest_form_eV": {"r²SCAN": 2.12}}, {"hop": 3, "between_forms": ["C", "E"], "atoms_that_move_A": [["Si", 2.53]], "Si_at_the_top": {"height_A": -3.79, "neighbours_A": {"Mo": [2.38, 2.39], "Si": [2.39, 2.4, 2.55]}, "next_atom_beyond_those_A": 2.95, "Voronoi_volume_A3": 16.1, "Bader_charge_e": 0.03}, "top_over_its_two_ends_eV": {"r²SCAN": [0.83, 0.74]}, "top_over_the_lowest_form_eV": {"r²SCAN": 2.14}}], "lowest_route_along_[-111]": {"hops_in_a_repeat": 20, "repeat_A": {"[-111]": 4.54, "the normal to [-111]": 7.84}, "highest_hop": 3, "migration_barrier_eV": {"r²SCAN": 2.14, "PBEsol": 2.16, "RPBE": 2.04}}, "lowest_route_along_the_normal_to_[-111]": {"hops_in_a_repeat": 20, "repeat_A": {"[-111]": 4.54, "the normal to [-111]": 7.84}, "highest_hop": 3, "migration_barrier_eV": {"r²SCAN": 2.14, "PBEsol": 2.16, "RPBE": 2.04}}}], "result": {"in the perfect crystal": {"migration_barrier_eV": {"r²SCAN": 1.38, "PBEsol": 1.38, "RPBE": 1.29}}, "along [-111]": {"migration_barrier_eV": {"r²SCAN": 2.14, "PBEsol": 2.16, "RPBE": 2.04}}, "along the normal to [-111]": {"migration_barrier_eV": {"r²SCAN": 2.14, "PBEsol": 2.16, "RPBE": 2.04}}, "segregation_energy_eV_negative_if_bound": {"r²SCAN": -1.03, "PBEsol": -1.0, "RPBE": -0.93}, "easiest_top_over_the_lowest_state_in_the_perfect_crystal_eV": {"r²SCAN": 1.12, "PBEsol": 1.17, "RPBE": 1.11}, "easiest_direction_less_the_perfect_crystal_eV": {"r²SCAN": 0.76, "PBEsol": 0.78, "RPBE": 0.75}, "agreement": "The methods agree on the sign. In r²SCAN, PBEsol and RPBE the migration barrier is higher along the interface. They span 0.03 eV, or 4% of the largest.", "with_the_segregation_energy_counted": {"about": "That difference plus the segregation energy is the change in the activation energy of the flux that this defect carries, while it's dilute and in equilibrium with the perfect crystal. A strongly bound one soon fills its sites, and then gains less. Another defect may carry more.", "easiest_direction_less_the_perfect_crystal_eV": {"r²SCAN": -0.27, "PBEsol": -0.21, "RPBE": -0.18}, "agreement": "The methods agree on the sign. In r²SCAN, PBEsol and RPBE that flux has a lower activation energy along the interface. They span 0.09 eV, or 33% of the largest."}, "log10_rates": {"about": "The common logarithm of (kT/h) exp(−E/kT), per second, with that migration barrier as E. The prefactor is assumed, and entropies and correlation are left out, so it may be off by a few powers of ten. It's for a defect that is already there.", "at_100_C": {"easiest direction": {"r²SCAN": -16.0, "PBEsol": -16.3, "RPBE": -14.7, "spread": 1.6}, "perfect crystal": {"r²SCAN": -5.7, "PBEsol": -5.7, "RPBE": -4.5, "spread": 1.2}}, "at_400_C": {"easiest direction": {"r²SCAN": -2.9, "PBEsol": -3.0, "RPBE": -2.1, "spread": 0.9}, "perfect crystal": {"r²SCAN": 2.8, "PBEsol": 2.8, "RPBE": 3.5, "spread": 0.7}}}}, "structures": {"of": "Nb in place of Si, with one Si vacancy, at the interface, relaxed in r²SCAN", "cell_A": [[9.0347, 0.0, 0.0], [4.4959, 7.8367, 0.0], [1.122, 0.6498, 23.1592]], "interface_at_z_A": 11.58, "symbols": "Mo Mo Mo Mo N N N N N N N N N Ti Ti Ti Ti Ti Ti Ti Ti Ti Si Si Si Si Si Si Si Si Mo Mo Mo Mo Mo Mo Mo Mo Mo Mo Mo Mo Mo Mo Mo Mo Mo Mo Mo Mo Ti Ti Ti Ti Ti Ti Ti Ti Ti N N N N N N N N N Ti Ti Ti Ti Ti Ti Ti Ti Ti N N N N N N N N N Ti Ti Ti Ti Ti Ti Ti Ti Ti Si Si Si Si Si Si Si Si Si Si Si Si Si Si Si Si Si Si Si Si Si Si Si Si Si Si Si Si Si Si Si Si Si Si Si Si Si Si Nb", "lowest_form_A": [[6.08, 7.78, 22.3], [10.6, 7.78, 22.23], [3.84, 3.87, 22.32], [8.34, 3.87, 22.3], [10.6, 6.02, 18.74], [7.62, 0.83, 18.73], [9.1, 3.43, 18.81], [4.58, 6.04, 18.8], [1.58, 0.82, 18.81], [3.08, 3.43, 18.8], [7.6, 6.05, 18.8], [4.58, 0.82, 18.74], [6.09, 3.43, 18.8], [9.11, 5.2, 19.95], [10.59, 7.78, 19.71], [7.58, 2.53, 19.94], [12.1, 5.19, 19.9], [13.57, 7.78, 19.94], [10.6, 2.55, 20.03], [6.1, 5.18, 20.01], [7.62, 7.78, 19.95], [4.6, 2.54, 19.9], [3.79, 1.31, 22.15], [10.63, 2.57, 22.5], [8.43, 1.29, 22.16], [6.06, 2.59, 22.18], [6.07, 5.16, 22.48], [12.87, 6.44, 22.18], [10.64, 5.1, 22.15], [8.3, 6.46, 22.19], [6.12, 5.19, 1.38], [10.62, 5.19, 1.34], [3.86, 1.26, 1.34], [8.36, 1.25, 1.39], [7.25, 3.23, 3.63], [2.74, 3.23, 3.63], [9.5, 7.15, 3.6], [4.98, 7.15, 3.63], [8.41, 1.28, 5.91], [3.9, 1.27, 5.86], [10.65, 5.21, 5.86], [6.13, 5.19, 5.9], [4.99, 7.14, 8.21], [9.47, 7.13, 8.1], [2.84, 3.29, 8.06], [7.25, 3.24, 8.21], [6.12, 5.19, 10.46], [10.59, 5.19, 10.36], [3.84, 1.23, 10.36], [8.14, 1.12, 10.53], [4.55, 2.56, 12.72], [6.06, 5.15, 12.97], [7.54, 7.74, 12.69], [7.55, 2.56, 12.79], [9.04, 5.15, 12.69], [10.56, 7.76, 12.68], [10.57, 2.54, 12.52], [12.09, 5.13, 12.72], [13.58, 7.74, 12.79], [6.05, 1.67, 13.87], [7.58, 4.29, 13.94], [9.06, 6.89, 13.85], [9.1, 1.68, 13.86], [10.58, 4.27, 13.84], [12.07, 6.88, 13.87], [3.04, 1.68, 13.84], [4.54, 4.28, 13.94], [6.06, 6.91, 13.94], [4.58, 0.8, 15.03], [6.06, 3.39, 15.14], [7.6, 6.05, 15.13], [7.57, 0.8, 15.06], [9.09, 3.42, 15.08], [10.58, 6.04, 15.04], [1.56, 0.82, 15.08], [3.05, 3.41, 15.07], [4.53, 6.04, 15.14], [10.57, 7.77, 16.3], [7.61, 2.55, 16.34], [9.09, 5.15, 16.33], [13.61, 7.79, 16.34], [10.6, 2.55, 16.33], [12.08, 5.14, 16.33], [7.56, 7.79, 16.33], [4.55, 2.55, 16.33], [6.08, 5.16, 16.37], [9.07, 6.9, 17.54], [6.09, 1.7, 17.54], [7.58, 4.3, 17.63], [12.12, 6.9, 17.54], [9.1, 1.68, 17.58], [10.6, 4.3, 17.57], [6.07, 6.91, 17.63], [3.08, 1.68, 17.57], [4.58, 4.3, 17.62], [8.37, 6.49, 1.31], [6.1, 7.79, 1.36], [3.85, 6.49, 1.36], [10.61, 7.79, 1.3], [6.12, 2.57, 1.36], [3.83, 3.86, 1.42], [1.62, 2.58, 1.42], [8.36, 3.88, 1.36], [9.52, 4.55, 3.63], [7.24, 5.84, 3.64], [5.01, 4.55, 3.65], [11.75, 5.84, 3.62], [7.27, 0.62, 3.66], [4.99, 1.91, 3.62], [2.76, 0.62, 3.63], [9.5, 1.92, 3.66], [10.65, 2.58, 5.97], [8.38, 3.86, 5.92], [6.16, 2.59, 5.93], [3.88, 3.89, 5.87], [12.92, 6.51, 5.93], [10.63, 7.8, 5.88], [8.38, 6.5, 5.86], [6.1, 7.81, 5.92], [2.79, 0.62, 8.1], [7.32, 0.66, 8.14], [5.01, 1.93, 8.17], [5.02, 4.55, 8.25], [11.77, 5.85, 8.17], [9.53, 4.58, 8.1], [7.23, 5.83, 8.23], [8.35, 6.48, 10.45], [5.98, 8.02, 10.58], [12.86, 6.43, 10.5], [10.54, 7.75, 10.18], [6.06, 2.59, 10.5], [12.62, 3.72, 10.52], [8.51, 3.66, 10.58], [9.76, 2.07, 8.84]], "top_of_the_easiest_route_A": [[6.08, 7.78, 22.3], [10.6, 7.78, 22.23], [3.84, 3.87, 22.32], [8.34, 3.87, 22.3], [10.6, 6.02, 18.74], [7.62, 0.83, 18.73], [9.1, 3.43, 18.81], [4.58, 6.04, 18.8], [1.58, 0.82, 18.81], [3.08, 3.43, 18.8], [7.6, 6.05, 18.8], [4.58, 0.82, 18.74], [6.09, 3.43, 18.8], [9.11, 5.2, 19.95], [10.59, 7.78, 19.71], [7.58, 2.53, 19.94], [12.1, 5.19, 19.9], [13.57, 7.78, 19.94], [10.6, 2.55, 20.03], [6.1, 5.18, 20.01], [7.62, 7.78, 19.95], [4.6, 2.54, 19.9], [3.79, 1.31, 22.15], [10.63, 2.57, 22.5], [8.43, 1.29, 22.16], [6.06, 2.59, 22.18], [6.07, 5.16, 22.48], [12.87, 6.44, 22.18], [10.64, 5.1, 22.15], [8.3, 6.46, 22.19], [6.11, 5.18, 1.37], [10.6, 5.17, 1.33], [3.84, 1.25, 1.33], [8.34, 1.24, 1.37], [7.22, 3.21, 3.62], [2.7, 3.21, 3.61], [9.47, 7.13, 3.59], [4.96, 7.12, 3.61], [8.37, 1.24, 5.86], [3.83, 1.25, 5.85], [10.6, 5.16, 5.84], [6.09, 5.16, 5.86], [4.91, 7.04, 8.2], [9.52, 7.1, 8.04], [2.75, 3.29, 8.12], [7.15, 3.23, 8.19], [5.98, 5.1, 10.41], [10.57, 5.16, 10.4], [3.81, 1.23, 10.42], [8.28, 1.21, 10.42], [4.6, 2.59, 12.72], [6.13, 5.2, 12.92], [7.57, 7.81, 12.81], [7.59, 2.55, 12.78], [9.1, 5.15, 12.8], [10.56, 7.76, 12.65], [10.62, 2.58, 12.59], [12.16, 5.17, 12.74], [13.6, 7.78, 12.78], [6.09, 1.69, 13.87], [7.61, 4.29, 13.94], [9.09, 6.91, 13.9], [9.11, 1.7, 13.88], [10.62, 4.29, 13.88], [12.1, 6.91, 13.88], [3.08, 1.71, 13.88], [4.59, 4.31, 13.94], [6.08, 6.94, 13.95], [4.61, 0.82, 15.06], [6.09, 3.42, 15.13], [7.61, 6.06, 15.14], [7.59, 0.81, 15.06], [9.11, 3.42, 15.1], [10.61, 6.06, 15.06], [1.58, 0.83, 15.11], [3.08, 3.43, 15.08], [4.57, 6.06, 15.13], [10.6, 7.78, 16.31], [7.62, 2.56, 16.34], [9.11, 5.16, 16.34], [13.62, 7.8, 16.34], [10.62, 2.56, 16.34], [12.11, 5.16, 16.34], [7.58, 7.8, 16.34], [4.58, 2.56, 16.34], [6.09, 5.18, 16.37], [9.07, 6.9, 17.55], [6.1, 1.71, 17.54], [7.59, 4.3, 17.64], [12.12, 6.91, 17.54], [9.1, 1.69, 17.59], [10.61, 4.3, 17.58], [6.08, 6.91, 17.63], [3.09, 1.69, 17.58], [4.59, 4.31, 17.62], [8.36, 6.48, 1.3], [6.08, 7.78, 1.35], [3.83, 6.48, 1.35], [10.59, 7.78, 1.3], [6.1, 2.56, 1.36], [3.81, 3.85, 1.4], [1.6, 2.57, 1.42], [8.35, 3.86, 1.35], [9.48, 4.53, 3.62], [7.22, 5.81, 3.63], [4.98, 4.52, 3.62], [11.71, 5.82, 3.61], [7.24, 0.6, 3.65], [4.95, 1.89, 3.64], [2.73, 0.6, 3.6], [9.46, 1.89, 3.62], [10.59, 2.64, 5.83], [8.34, 3.82, 5.95], [6.11, 2.54, 5.92], [3.83, 3.86, 5.87], [12.86, 6.47, 5.9], [10.59, 7.79, 5.87], [8.36, 6.49, 5.87], [6.1, 7.69, 5.84], [1.58, 1.24, 7.79], [7.29, 0.66, 8.11], [4.9, 1.83, 8.15], [4.97, 4.46, 8.17], [11.69, 5.85, 8.15], [9.46, 4.47, 8.18], [7.16, 5.82, 8.06], [6.0, 7.9, 10.56], [12.8, 6.5, 10.48], [10.56, 7.78, 10.14], [6.08, 2.5, 10.46], [3.65, 3.76, 10.54], [10.48, 2.49, 10.0], [8.39, 3.73, 10.54], [8.22, 6.44, 10.34]]}, "run_times": ["search for forms and paths on the learned potential PET-MAD (134 atoms): 1,318 s on 16 vCPUs (AMD EPYC).", "r²SCAN relaxations of forms, paths and saddles in the DFT code, 11 runs (134 atoms): 14 to 119 s each on one H100.", "force constants on the learned potential PET-MAD, from which DFT's optimiser starts, 7 runs (134 atoms): 36 to 121 s each on 8 vCPUs (AMD EPYC, Intel Xeon).", "search for forms and paths on the learned potential PET-MAD, 12 runs (80 to 134 atoms): 1 to 539 s each on 8 vCPUs (AMD EPYC, Intel Xeon).", "r²SCAN single point, with a search for lower electronic states, in the DFT code, 10 runs (134 to 432 atoms): 37 to 69 s each on one H100.", "PBEsol stresses of the perfect crystal, for its lattice, in the DFT code (3 atoms): 20 s on 16 vCPUs (AMD EPYC).", "PBEsol single point, with a search for lower electronic states, in the DFT code, 5 runs (134 to 432 atoms): 19 to 35 s each on one H100.", "RPBE stresses of the perfect crystal, for its lattice, in the DFT code (3 atoms): 19 s on 16 vCPUs (AMD EPYC).", "RPBE single point, with a search for lower electronic states, in the DFT code, 5 runs (134 to 432 atoms): 22 to 32 s each on one H100.", "r²SCAN single point, with a search for lower electronic states, in the DFT code (135 atoms): 41 s on one H200.", "PBEsol single point, with a search for lower electronic states, in the DFT code (135 atoms): 19 s on one H200.", "RPBE single point, with a search for lower electronic states, in the DFT code (135 atoms): 23 s on one H200.", "r²SCAN relaxations of forms, paths and saddles in the DFT code, 3 runs (80 atoms): 292 to 498 s each on 8 vCPUs (AMD EPYC 9755).", "r²SCAN single point, with a search for lower electronic states, in the DFT code, 7 runs (80 to 81 atoms): 231 to 704 s each on 8 vCPUs (AMD EPYC, AMD EPYC 9755).", "PBEsol single point, with a search for lower electronic states, in the DFT code, 5 runs (80 to 81 atoms): 78 to 287 s each on 8 vCPUs (AMD EPYC, AMD EPYC 9755).", "RPBE single point, with a search for lower electronic states, in the DFT code, 5 runs (80 to 81 atoms): 99 to 229 s each on 8 vCPUs (AMD EPYC, AMD EPYC 9755).", "r²SCAN relaxation (80 atoms): 66 s on 8 vCPUs (AMD EPYC 9755).", "rev-vdW-DF2 stresses of the perfect crystal, for its lattice, in the DFT code (3 atoms): 36 s on 16 vCPUs (Intel Xeon).", "rev-vdW-DF2 single point, with a search for lower electronic states, in the DFT code, 2 runs (80 to 81 atoms): 112 to 131 s each on 8 vCPUs (AMD EPYC, AMD EPYC 9755).", "r²SCAN relaxation (431 atoms): 16 s on one H100.", "rev-vdW-DF2 single point, with a search for lower electronic states, in the DFT code, 2 runs (431 to 432 atoms): 30 to 34 s each on one H100."]}